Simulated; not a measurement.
{"formula": "BN", "space_group": "P6_3/mmc", "property": "point defect", "of": {"defect": "Ge on B's site"}, "method": {"name": "HSE06 supercell at one k-point, with the atoms held where r²SCAN+rVV10 left them after a search in PBEsol, and corrected for its size", "program": "VASP 6.6.1, with our DFT code for the band gap and the permittivities, and pydefect 0.10.1 for the correction"}, "notes": ["Charges from +1 to −1 were calculated, in a supercell of 96 atoms whose images lie 10.0 Å apart. There, at one mean-value k-point, away from Γ, VASP relaxed nine defect structures with PBEsol, and then, with r²SCAN+rVV10, the best at each charge that the defect held. A relaxation stops, often at its first step in the second functional, once it is predicted to gain under 4 meV more in the first or 8 meV in the second, and that gain is counted. One that runs out of steps may have up to 50 meV left. The size correction (after Kumagai and Oba) uses a static permittivity of 3.0 to 6.3 by axis.", "Only the nearest neighbours are listed, so longer bonds may be left out.", "The remaining notes are on the crystal's structure and ground state.", "A crystal with this formula and space group has been made, but this one began from another, predicted structure, and needn't have the same arrangement of atoms.", "The gap in r²SCAN+rVV10 is typically 20 to 30% too narrow, by our tests."], "caution": "Some of these results are doubtful; see the notes after them.", "values": {"host_band_gap_eV": 4.87, "stable_charges": [1, 0, -1], "transition_levels": [{"charges": "+1/0", "above_valence_band_eV": 2.09, "below_conduction_band_eV": 2.79}, {"charges": "0/-1", "above_valence_band_eV": 2.8, "below_conduction_band_eV": 2.07}]}, "structure": {"cell": {"a": 2.5, "c": 6.587}, "sites": [["B", "2b", 0, 0, 0.25], ["N", "2c", "1/3", "2/3", 0.25]], "relaxed_in": "r²SCAN+rVV10", "starting_structure": "a calculated one from the Alexandria database"}, "ground_state": {"method": "r²SCAN+rVV10", "program": "our DFT code", "energy_above_hull_meV_per_atom": 0, "magnetic_order": "none"}, "notes_on_the_results": {"notes": ["The perfect crystal gains by a distortion that a defect or a carrier set off in another calculation, so it is probably unstable at 0 K, and these numbers are for the undistorted form.", "VASP then ran HSE06 on three of the defect's structures and on the perfect cell, with the atoms held. Those are the states that were stable in r²SCAN or might become so, and the hybrid hasn't tested any other charge. The valence-band top is the perfect cell's highest level, moved by r²SCAN's step from its k-point to the true top, and the gap of 4.9 eV is HSE06's by our DFT code.", "As the Fermi level rises through the gap, the defect's charge goes from +1 to 0, then −1. (+1/0) lies 2.09 eV above the valence-band top and 2.79 eV below the conduction-band bottom. (0/−1) lies 2.80 eV above the valence-band top and 2.07 eV below the conduction-band bottom.", "Counting from the valence-band top, the study from r²SCAN+rVV10's energies, in the same gap, has (+1/0) at 2.02 eV; (0/−1) at 2.85 eV.", "At a charge of +1, it has 3 N at 1.75 Å, where B had 3 N at 1.44 Å, and lies 0.9 Å off the site. At a charge of 0, with one unpaired electron and 45% of the atoms' spin on one Ge, it has 3 N at 1.80 Å, where B had 3 N at 1.44 Å, and lies 0.9 Å off the site. At a charge of −1, it has 3 N at 1.83 Å and 1 B at 2.15 Å, where B had 3 N at 1.44 Å, and lies 0.9 Å off the site.", "HSE06 often makes so wide a gap too narrow, by a few tenths of an eV or, in the widest, by over 2 eV, so levels may lie further from one edge or both than is given, and one just inside the true gap may be missed."], "on_the_method": {"known_error": "Twenty donors' levels were 0.13 eV from measured ones on average, but the eight deeper than 0.1 eV were 0.3 off and the worst 1.2."}}, "run_times": {"this_property": ["Our DFT code, r²SCAN single point, 2 runs (4 atoms): 3 s (324 k-points) and 4 s (1,350 k-points) on 4 vCPUs (AMD EPYC).", "Our DFT code, r²SCAN single point with band energies, 4 runs (4 atoms, 324 k-points): from 3 s (bands at 15 k-points) to 5 s (bands at 158 k-points) on 4 vCPUs (AMD EPYC), summing to 15 s.", "Our DFT code, HSE06 single point with band energies (4 atoms, 192 k-points, bands at 5 k-points): 9 s on 16 vCPUs (AMD EPYC).", "Our DFT code, r²SCAN single point with band energies (4 atoms, 720 k-points, bands at 4 k-points): 4 s on 4 vCPUs (AMD EPYC).", "Our DFT code, r²SCAN DFPT Γ-point phonons, permittivity and Born charges with their ground state (4 atoms, 324 k-points, further k-points of its own for the field's response): 11 s on 4 vCPUs (AMD EPYC).", "pydefect, finite-size charge corrections, 9 runs: 2 to 4 s each on 4 vCPUs (AMD EPYC), summing to 28 s.", "Its runs, timed or not, include those on the perfect crystal, and the semilocal search for the defect's structures."]}}